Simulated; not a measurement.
{"formula": "Y2FeIr4Si3", "space_group": "P-4m2", "property": "altermagnetism and spin splitting", "method": {"name": "r²SCAN", "program": "dft", "known_error": "Its classing of a given order agreed with a second analysis for all 137 antiferromagnets in our tests, so it is as sure as the calculated order and structure."}, "notes": ["In the calculated order, spins are opposed in all of the Fe–Fe pairs at 4.09 Å and in none at 5.79 Å. The real crystal's pattern can be another.", "The values leave out spin–orbit coupling.", "The remaining notes are on the crystal's structure and ground state.", "r²SCAN puts the magnetic metals Cr, Fe and Co too low in energy beside many of their compounds, so one that has been made can seem unstable, most of all where that element is among its competing phases.", "r²SCAN can give a metal moments that are too large, or that the real one lacks, and can choose the wrong order."], "values": {"is_altermagnet": false, "largest_spin_moment_within_a_sphere_μB": 2.83}, "structure": {"cell": {"a": 4.092, "c": 9.913}, "sites": [["Y", "2g", 0, 0.5, 0.2498], ["Fe", "1a", 0, 0, 0], ["Ir", "1c", 0.5, 0.5, 0.5], ["Ir", "1d", 0, 0, 0.5], ["Ir", "2g", 0, 0.5, 0.8676], ["Si", "1b", 0.5, 0.5, 0], ["Si", "2g", 0, 0.5, 0.6298]], "relaxed_in": "r²SCAN", "starting_structure": "a calculated one from the Alexandria database"}, "ground_state": {"method": "r²SCAN", "program": "dft", "energy_above_hull_meV_per_atom": 6, "magnetic_order": "antiferromagnetic"}, "notes_on_the_results": {"notes": ["It isn't an altermagnet, since a translation takes one spin's atoms to the other's, which makes the two spins' bands the same at every k-point. None of the orders that were searched is one."]}}